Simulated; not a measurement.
{"formula": "WCr3B4", "space_group": "Imm2", "property": "orbital make-up of the electronic states", "method": {"name": "r²SCAN, with Löwdin's projections of the states", "program": "our DFT code", "known_error": "In our tests on 61 crystals, our DFT code and VASP agreed within 0.05 eV on a centre and 1 point on a share nine times in ten, but another choice of orbitals often changes a share by 10 to 60% of itself, and typically moves a centre by 0.1 eV, or by 0.3 for an early metal's d and 0.7 for a metal's p."}, "notes": ["Our DFT code projects the states on free atoms' orbitals, made orthogonal by Löwdin's method, and our own script averages over energy, so counts and shares are approximate.", "A shell's centre is the mean energy of the middle 80% of its filled states, over all its element's atoms, and its marks are the means around their 10% and 90% points. Its count includes its share of the bonds, so a formally empty shell has one too.", "Energies are from the Fermi level, and states are counted down to −17 eV. A shell may have gaps between its marks, so its centre is a mean and needn't be a level. Weight in a distant band can pull a mark far out, and the centre too.", "Densities of states are of both spins, and are converged to about 5%, except beside narrow peaks and in dips. Those at the Fermi level are averaged over about 0.1 eV, so beside a steep edge they take in its tail.", "The rest of the states lies in shells that aren't named, such as most elements' outer s, or in no orbital, as between the atoms. Most metals' empty p shells aren't projected on, so their neighbours' counts and shares take in part of that weight.", "These states are calculated without spin–orbit coupling, which would split W 5d.", "The remaining notes are on the crystal's structure and ground state.", "r²SCAN puts the magnetic metals Cr, Fe and Co too low in energy beside many of their compounds, so one that has been made can seem unstable, most of all where that element is among its competing phases.", "r²SCAN can give a metal moments that are too large, or that the real one lacks, and can choose the wrong order."], "values": {"filled_shells": {"W 5d": {"electrons_per_atom": 4.9, "centre_eV": -4.28, "lower_mark_eV": -8.6, "upper_mark_eV": -1.2}, "Cr 3d": {"electrons_per_atom": 5.1, "centre_eV": -2.81, "lower_mark_eV": -6.4, "upper_mark_eV": -0.5}, "B 2p": {"electrons_per_atom": 2.5, "centre_eV": -5.46, "lower_mark_eV": -9.9, "upper_mark_eV": -2.8}}, "states_at_the_fermi_level_per_eV_per_atom": 0.33, "mean_states_per_eV_per_atom_in_ranges_from_the_fermi_level": {"−1.5 to 0 eV": 0.42, "−0.3 to 0 eV": 0.36, "0 to 0.3 eV": 0.43, "0 to 1.5 eV": 0.72}, "shares_at_the_fermi_level_percent": {"Cr 3d": 78, "W 5d": 11, "B 2p": 9, "the rest": 2}, "states_at_the_fermi_level_per_eV_per_atom_of_its_element": {"W 5d": 0.29, "Cr 3d": 0.69, "B 2p": 0.06}}, "structure": {"cell": {"a": 2.977, "b": 2.995, "c": 15.99}, "sites": [["W", "2a", 0, 0, 0], ["Cr", "2a", 0, 0, 0.3942], ["Cr", "2b", 0, 0.5, 0.2538], ["Cr", "2b", 0, 0.5, 0.6485], ["B", "2a", 0, 0, 0.5487], ["B", "2a", 0, 0, 0.8531], ["B", "2b", 0, 0.5, 0.1129], ["B", "2b", 0, 0.5, 0.7905]], "relaxed_in": "r²SCAN", "starting_structure": "a calculated one from the Open Quantum Materials Database"}, "ground_state": {"method": "r²SCAN", "program": "our DFT code", "energy_above_hull_meV_per_atom": 7, "magnetic_order": "antiferromagnetic"}, "notes_on_the_results": {"notes": ["Within 1.5 eV of the Fermi level the density of states, per eV and atom and averaged over about 0.1 eV, is highest (1.07) at +1.00 eV. Within 1.5 eV of the Fermi level it is lowest (0.25) at −1.25 eV."]}, "run_times": {"this_property": ["Our DFT code, r²SCAN single point with density of states (16 atoms, 9×9×9 k-mesh, 16×16×16 k-mesh for the density of states, spin-polarised): 4.0 min on 16 vCPUs (AMD EPYC)."]}}